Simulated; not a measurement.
{"material": "monolayer PdSe₂ on Rh(100)", "family": "contacts to monolayer semiconductors", "design": {"channel": "PdSe2", "contact": "Rh", "face": "(100)"}, "system": "monolayer PdSe₂ on Rh(100)", "channel": "PdSe₂", "contact": "Rh", "contact_structure": "fcc", "contact_face": "(100)", "method": "One unstrained sheet on a slab of the contact, relaxed in r²SCAN+rVV10 by our DFT code, with 0.1 eV of Gaussian smearing, from a structure that the learned potential PET-MAD had chosen and relaxed. The free sheet's HSE06 band edges, with spin–orbit shifts from r²SCAN in VASP, are placed by the electrostatic potential at the sheet's innermost atoms. The values are the cells' weighted mean.", "check_against_measurements": {"summary": "Against published spectra of 18 monolayers on clean conductors (such as those of Bruix et al.), hole barriers were 0.20 eV off (root mean square, and 0.64 at worst), and the change from one channel to another 0.13 eV off, while three monolayer transistors' electron barriers (Xing et al. and Liu et al.) were 0.16 to 0.63 eV under the calculated ones. The change from one contact to another is much less sure: in those spectra it was 0.23 eV off, no better than predicting no change (0.20), and in devices, mostly of thicker flakes that were calculated as one sheet, it was 0.34 eV off against 0.42, a gain that rests on one laboratory's series, with only 5 of 14 large calculated changes measured at half their size or more. One more measured contact gave no result, as its relaxation didn't settle. A later comparison, with one spectrum each of MoSSe, WSSe, PtTe₂, phosphorene, arsenene and PbI₂ (such as that of Sakano et al.), was worse: their hole barriers were 0.38 eV off (0.73 for phosphorene), and a change of channel 0.41 eV, against 0.73 for predicting none. Beyond those, only the dichalcogenides of Mo and W, PtSe₂, InSe and GaSe were compared. The other properties, the metallic compounds and most of the other contacts weren't.", "properties": {"electron barrier": {"bar": "missed, with an error of 0.23 eV in a change of contact in spectra, against 0.20 for predicting no change, though it met the bar in devices and, over all the spectra, for a change of channel", "least_change_taken_as_resolved": "0.45 eV"}, "hole barrier": {"bar": "missed, with an error of 0.23 eV in a change of contact in spectra, against 0.20 for predicting no change, though it met the bar in devices and, over all the spectra, for a change of channel", "least_change_taken_as_resolved": "0.45 eV"}}, "failed": {"a barrier's change between two contacts, against spectra": "an error in a change of 0.23 eV, against a bar of 0.40 and 0.20 for predicting no change, though it beat that against devices"}}, "limits": "This is an ideal, clean and static contact to an undoped sheet, unlike a metal that is evaporated straight onto one. The free sheet's edges are moved rigidly, which leaves out the contact's screening of the gap and the mixing of their states. Barriers read from transistors can be far lower. Only pure Fe, Co and Ni have spin, and no charge density wave is looked for, though a contact's free top layer can relax into one. The sheet can shift one thin slab's work function by up to about 0.3 eV.", "caution": "Some of these results are doubtful; see the notes after them.", "definitions": "The electron barrier is the sheet's conduction edge less the Fermi level, and the hole barrier the Fermi level less its valence edge. The spacing is between the two facing planes of atoms. The work of separation parts the two without letting either relax.", "free_sheet": {"structure": "pentagonal", "lattice_A": [5.642, 5.847], "ionisation_energy_eV": 5.971, "electron_affinity_eV": 3.726}, "values": {"electron_barrier_eV": 0.937, "hole_barrier_eV": 1.308, "work_function_of_slab_underside_eV": 5.192, "vacuum_level_change_on_adding_sheet_eV": -0.057, "rigid_work_of_separation_J_per_m2": 2.326, "spacing_between_outer_planes_A": 2.024}, "cells": [{"contact_thickness": "5 planes", "contact_strains": [0.0291, -0.007], "area_A2": 65.97, "weight": 0.5, "values": {"electron_barrier_eV": 0.94, "hole_barrier_eV": 1.305, "work_function_of_slab_underside_eV": 5.201, "vacuum_level_change_on_adding_sheet_eV": -0.062, "rigid_work_of_separation_J_per_m2": 2.311, "spacing_between_outer_planes_A": 2.024}, "largest_force_eV_per_A": 0.03, "structure_from_learned_potential": {"cell_A": [[5.642, 5.847, 0.0], [-5.642, 5.847, 0.0], [0.0, 0.0, 25.25]], "symbols": ["Se", "Se", "Pd", "Pd", "Se", "Se", "Se", "Se", "Pd", "Pd", "Se", "Se", "Rh", "Rh", "Rh", "Rh", "Rh", "Rh", "Rh", "Rh", "Rh", "Rh", "Rh", "Rh", "Rh", "Rh", "Rh", "Rh", "Rh", "Rh", "Rh", "Rh", "Rh", "Rh", "Rh", "Rh", "Rh", "Rh", "Rh", "Rh", "Rh", "Rh", "Rh", "Rh", "Rh", "Rh", "Rh", "Rh", "Rh", "Rh", "Rh", "Rh", "Rh", "Rh", "Rh", "Rh", "Rh"], "positions_A": [[4.166, 5.442, 17.988], [5.864, 8.379, 18.143], [6.346, 6.206, 17.226], [9.305, 9.104, 17.077], [7.04, 9.791, 16.287], [8.584, 6.85, 16.46], [4.316, 11.246, 18.25], [5.749, 14.189, 18.03], [6.303, 12.038, 17.075], [9.365, 14.964, 17.273], [7.135, 15.698, 16.684], [8.582, 12.757, 16.443], [-0.012, 7.785, 14.411], [1.901, 5.805, 14.502], [3.804, 3.893, 14.377], [-1.874, 5.849, 14.447], [-0.039, 3.898, 14.394], [1.866, 1.974, 14.449], [-3.769, 3.88, 14.392], [-1.84, 1.959, 14.422], [0.003, -0.007, 14.405], [0.0, 9.744, 12.581], [1.88, 7.795, 12.581], [3.761, 5.847, 12.581], [-1.88, 7.795, 12.581], [0.0, 5.847, 12.581], [1.88, 3.898, 12.581], [-3.761, 5.847, 12.581], [-1.88, 3.898, 12.581], [0.0, 1.949, 12.581], [0.0, 0.0, 10.691], [-3.761, 3.898, 10.691], [-1.88, 1.949, 10.691], [3.761, 3.898, 10.691], [0.0, 7.795, 10.691], [1.88, 5.847, 10.691], [1.88, 1.949, 10.691], [-1.88, 5.847, 10.691], [0.0, 3.898, 10.691], [0.0, 1.949, 8.79], [-3.761, 5.847, 8.79], [-1.88, 3.898, 8.79], [3.761, 5.847, 8.79], [0.0, 9.744, 8.79], [1.88, 7.795, 8.79], [1.88, 3.898, 8.79], [-1.88, 7.795, 8.79], [0.0, 5.847, 8.79], [0.0, 3.898, 7.0], [1.88, 1.949, 7.0], [-1.88, 5.847, 7.0], [-1.88, 1.949, 7.0], [0.0, 0.0, 7.0], [-3.761, 3.898, 7.0], [1.88, 5.847, 7.0], [3.761, 3.898, 7.0], [0.0, 7.795, 7.0]]}, "structure_after_dft": {"cell_A": [[5.642, 5.847, 0.0], [-5.642, 5.847, 0.0], [0.0, 0.0, 25.25]], "symbols": ["Se", "Se", "Pd", "Pd", "Se", "Se", "Se", "Se", "Pd", "Pd", "Se", "Se", "Rh", "Rh", "Rh", "Rh", "Rh", "Rh", "Rh", "Rh", "Rh", "Rh", "Rh", "Rh", "Rh", "Rh", "Rh", "Rh", "Rh", "Rh", "Rh", "Rh", "Rh", "Rh", "Rh", "Rh", "Rh", "Rh", "Rh", "Rh", "Rh", "Rh", "Rh", "Rh", "Rh", "Rh", "Rh", "Rh", "Rh", "Rh", "Rh", "Rh", "Rh", "Rh", "Rh", "Rh", "Rh"], "positions_A": [[4.295, 5.457, 17.966], [5.968, 8.389, 18.137], [6.453, 6.232, 17.178], [9.461, 9.131, 17.054], [7.212, 9.819, 16.152], [8.706, 6.887, 16.447], [4.491, 11.206, 18.278], [5.847, 14.162, 18.097], [6.391, 12.066, 17.02], [9.503, 14.989, 17.207], [7.246, 15.716, 16.703], [8.67, 12.809, 16.457], [-0.008, 7.791, 14.396], [1.91, 5.828, 14.479], [3.795, 3.897, 14.384], [-1.862, 5.823, 14.427], [-0.062, 3.904, 14.403], [1.874, 1.96, 14.463], [-3.766, 3.892, 14.392], [-1.845, 1.969, 14.397], [0.014, -0.004, 14.396], [0.0, 9.744, 12.575], [1.88, 7.795, 12.575], [3.761, 5.847, 12.575], [-1.88, 7.795, 12.575], [0.0, 5.847, 12.575], [1.88, 3.898, 12.575], [-3.761, 5.847, 12.575], [-1.88, 3.898, 12.575], [0.0, 1.949, 12.575], [0.0, 0.0, 10.699], [-3.761, 3.898, 10.699], [-1.88, 1.949, 10.699], [3.761, 3.898, 10.699], [0.0, 7.795, 10.699], [1.88, 5.847, 10.699], [1.88, 1.949, 10.699], [-1.88, 5.847, 10.699], [0.0, 3.898, 10.699], [0.0, 1.949, 8.806], [-3.761, 5.847, 8.806], [-1.88, 3.898, 8.806], [3.761, 5.847, 8.806], [0.0, 9.744, 8.806], [1.88, 7.795, 8.806], [1.88, 3.898, 8.806], [-1.88, 7.795, 8.806], [0.0, 5.847, 8.806], [0.0, 3.898, 7.015], [1.88, 1.949, 7.015], [-1.88, 5.847, 7.015], [-1.88, 1.949, 7.015], [0.0, 0.0, 7.015], [-3.761, 3.898, 7.015], [1.88, 5.847, 7.015], [3.761, 3.898, 7.015], [0.0, 7.795, 7.015]]}}, {"contact_thickness": "6 planes", "contact_strains": [0.0291, -0.007], "area_A2": 65.97, "weight": 0.5, "values": {"electron_barrier_eV": 0.934, "hole_barrier_eV": 1.311, "work_function_of_slab_underside_eV": 5.184, "vacuum_level_change_on_adding_sheet_eV": -0.051, "rigid_work_of_separation_J_per_m2": 2.34, "spacing_between_outer_planes_A": 2.023}, "largest_force_eV_per_A": 0.026, "structure_from_learned_potential": {"cell_A": [[5.642, 5.847, 0.0], [-5.642, 5.847, 0.0], [0.0, 0.0, 27.139]], "symbols": ["Se", "Se", "Pd", "Pd", "Se", "Se", "Se", "Se", "Pd", "Pd", "Se", "Se", "Rh", "Rh", "Rh", "Rh", "Rh", "Rh", "Rh", "Rh", "Rh", "Rh", "Rh", "Rh", "Rh", "Rh", "Rh", "Rh", "Rh", "Rh", "Rh", "Rh", "Rh", "Rh", "Rh", "Rh", "Rh", "Rh", "Rh", "Rh", "Rh", "Rh", "Rh", "Rh", "Rh", "Rh", "Rh", "Rh", "Rh", "Rh", "Rh", "Rh", "Rh", "Rh", "Rh", "Rh", "Rh", "Rh", "Rh", "Rh", "Rh", "Rh", "Rh", "Rh", "Rh", "Rh"], "positions_A": [[4.166, 5.443, 19.876], [5.866, 8.381, 20.032], [6.346, 6.207, 19.116], [9.306, 9.104, 18.964], [7.04, 9.792, 18.177], [8.585, 6.85, 18.348], [4.316, 11.248, 20.139], [5.75, 14.19, 19.92], [6.304, 12.038, 18.964], [9.366, 14.964, 19.163], [7.136, 15.699, 18.575], [8.582, 12.758, 18.332], [-0.011, 7.785, 16.299], [1.901, 5.806, 16.39], [3.804, 3.893, 16.265], [-1.874, 5.848, 16.334], [-0.037, 3.897, 16.283], [1.867, 1.972, 16.336], [-3.77, 3.88, 16.281], [-1.84, 1.959, 16.309], [0.003, -0.007, 16.294], [0.0, 9.744, 14.469], [1.88, 7.795, 14.469], [3.761, 5.847, 14.469], [-1.88, 7.795, 14.469], [0.0, 5.847, 14.469], [1.88, 3.898, 14.469], [-3.761, 5.847, 14.469], [-1.88, 3.898, 14.469], [0.0, 1.949, 14.469], [0.0, 0.0, 12.584], [-3.761, 3.898, 12.584], [-1.88, 1.949, 12.584], [3.761, 3.898, 12.584], [0.0, 7.795, 12.584], [1.88, 5.847, 12.584], [1.88, 1.949, 12.584], [-1.88, 5.847, 12.584], [0.0, 3.898, 12.584], [0.0, 1.949, 10.682], [-3.761, 5.847, 10.682], [-1.88, 3.898, 10.682], [3.761, 5.847, 10.682], [0.0, 9.744, 10.682], [1.88, 7.795, 10.682], [1.88, 3.898, 10.682], [-1.88, 7.795, 10.682], [0.0, 5.847, 10.682], [0.0, 3.898, 8.791], [1.88, 1.949, 8.791], [-1.88, 5.847, 8.791], [-1.88, 1.949, 8.791], [0.0, 0.0, 8.791], [-3.761, 3.898, 8.791], [1.88, 5.847, 8.791], [3.761, 3.898, 8.791], [0.0, 7.795, 8.791], [0.0, 5.847, 7.0], [1.88, 3.898, 7.0], [-1.88, 7.795, 7.0], [-1.88, 3.898, 7.0], [0.0, 1.949, 7.0], [-3.761, 5.847, 7.0], [1.88, 7.795, 7.0], [3.761, 5.847, 7.0], [0.0, 9.744, 7.0]]}, "structure_after_dft": {"cell_A": [[5.642, 5.847, 0.0], [-5.642, 5.847, 0.0], [0.0, 0.0, 27.139]], "symbols": ["Se", "Se", "Pd", "Pd", "Se", "Se", "Se", "Se", "Pd", "Pd", "Se", "Se", "Rh", "Rh", "Rh", "Rh", "Rh", "Rh", "Rh", "Rh", "Rh", "Rh", "Rh", "Rh", "Rh", "Rh", "Rh", "Rh", "Rh", "Rh", "Rh", "Rh", "Rh", "Rh", "Rh", "Rh", "Rh", "Rh", "Rh", "Rh", "Rh", "Rh", "Rh", "Rh", "Rh", "Rh", "Rh", "Rh", "Rh", "Rh", "Rh", "Rh", "Rh", "Rh", "Rh", "Rh", "Rh", "Rh", "Rh", "Rh", "Rh", "Rh", "Rh", "Rh", "Rh", "Rh"], "positions_A": [[4.301, 5.443, 19.856], [5.967, 8.381, 20.012], [6.452, 6.224, 19.056], [9.463, 9.12, 18.933], [7.218, 9.81, 18.031], [8.712, 6.876, 18.33], [4.502, 11.195, 20.166], [5.847, 14.149, 19.982], [6.395, 12.059, 18.898], [9.503, 14.986, 19.086], [7.243, 15.705, 18.578], [8.678, 12.802, 18.337], [-0.01, 7.796, 16.281], [1.907, 5.825, 16.357], [3.796, 3.9, 16.261], [-1.865, 5.823, 16.307], [-0.06, 3.906, 16.285], [1.874, 1.961, 16.348], [-3.763, 3.894, 16.268], [-1.85, 1.968, 16.276], [0.012, -0.007, 16.277], [0.0, 9.744, 14.453], [1.88, 7.795, 14.453], [3.761, 5.847, 14.453], [-1.88, 7.795, 14.453], [0.0, 5.847, 14.453], [1.88, 3.898, 14.453], [-3.761, 5.847, 14.453], [-1.88, 3.898, 14.453], [0.0, 1.949, 14.453], [0.0, 0.0, 12.586], [-3.761, 3.898, 12.586], [-1.88, 1.949, 12.586], [3.761, 3.898, 12.586], [0.0, 7.795, 12.586], [1.88, 5.847, 12.586], [1.88, 1.949, 12.586], [-1.88, 5.847, 12.586], [0.0, 3.898, 12.586], [0.0, 1.949, 10.697], [-3.761, 5.847, 10.697], [-1.88, 3.898, 10.697], [3.761, 5.847, 10.697], [0.0, 9.744, 10.697], [1.88, 7.795, 10.697], [1.88, 3.898, 10.697], [-1.88, 7.795, 10.697], [0.0, 5.847, 10.697], [0.0, 3.898, 8.816], [1.88, 1.949, 8.816], [-1.88, 5.847, 8.816], [-1.88, 1.949, 8.816], [0.0, 0.0, 8.816], [-3.761, 3.898, 8.816], [1.88, 5.847, 8.816], [3.761, 3.898, 8.816], [0.0, 7.795, 8.816], [0.0, 5.847, 7.026], [1.88, 3.898, 7.026], [-1.88, 7.795, 7.026], [-1.88, 3.898, 7.026], [0.0, 1.949, 7.026], [-3.761, 5.847, 7.026], [1.88, 7.795, 7.026], [3.761, 5.847, 7.026], [0.0, 9.744, 7.026]]}}], "notes_on_the_results": {"notes": ["in the first cell, the atoms of the sheet's lowest plane lie from 1.74 to 2.29 Å over the contact's top plane, and the barriers are means over places that differ by up to 0.19 eV", "in the second cell, the atoms of the sheet's lowest plane lie from 1.74 to 2.28 Å over the contact's top plane, and the barriers are means over places that differ by up to 0.20 eV", "a bond in the sheet has changed by over 10%, so the barriers only say where the free sheet's edges would lie"]}, "run_times": ["starting structure from the learned potential PET-MAD, 2 runs (57 to 66 atoms): 62 to 73 s each on 16 vCPUs (AMD EPYC).", "r²SCAN+rVV10 relaxation in our DFT code, 2 runs (57 to 66 atoms): 194 to 242 s each on 16 vCPUs (AMD EPYC).", "r²SCAN+rVV10 single point in our DFT code, 2 runs (57 to 66 atoms): 172 to 345 s each on 16 vCPUs (AMD EPYC).", "r²SCAN+rVV10 single points on the whole and its two parts in our DFT code, 2 runs (57 to 66 atoms): 196 to 207 s each on 16 vCPUs (AMD EPYC)."]}